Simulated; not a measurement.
{"formula": "Ti3Sn7O20", "space_group": "Cmmm", "property": "pair of antisites", "of": {"defect": "Sn and Ti on each other's sites", "charge": 0}, "method": {"name": "r²SCAN supercell, relaxed in a fixed cell", "program": "dft", "known_error": "It wasn't checked against measurement; in our tests larger cells changed it by up to 0.52 eV, and may change it by more where the two atoms aren't neighbours or leave their sites."}, "notes": ["Two nearby atoms of unlike elements, from among Sn and Ti, were exchanged in a supercell of 120 atoms that repeats every 9.4 Å, and all atoms were relaxed in the fixed cell.", "Only the neutral defect was calculated, though in a crystal with a gap a charged one may cost less.", "An element's sites are numbered in the order in which the structure lists them.", "The values leave out spin–orbit coupling.", "The remaining notes are on the crystal's structure and ground state.", "The gap in r²SCAN is typically 20 to 30% too narrow, by our tests."], "structure": {"cell": {"a": 6.657, "b": 6.662, "c": 15.678}, "sites": [["Ti", "2a", 0, 0, 0], ["Ti", "4l", 0, 0.5, 0.2995], ["Sn", "2c", 0.5, 0, 0.5], ["Sn", "4k", 0, 0, 0.1993], ["Sn", "4k", 0, 0, 0.3975], ["Sn", "4l", 0, 0.5, 0.0995], ["O", "4h", 0.1942, 0, 0.5], ["O", "4i", 0, 0.2972, 0], ["O", "8n", 0, 0.3088, 0.2032], ["O", "8n", 0, 0.3092, 0.3955], ["O", "8o", 0.1912, 0, 0.0959], ["O", "8o", 0.2029, 0, 0.2987]], "relaxed_in": "r²SCAN", "starting_structure": "a calculated one from the Materials Project"}, "values": {"energy_to_exchange_two_nearby_atoms_eV": -0.11}, "ground_state": {"method": "r²SCAN", "program": "dft", "energy_above_hull_meV_per_atom": 30, "magnetic_order": "none"}, "notes_on_the_results": {"notes": ["The cheapest pair is Sn1–Ti2 (3.14 Å), whose exchange takes −0.11 eV. Since that is below zero, the crystal is lower with some atoms exchanged than in this order.", "The mean distance to the atoms that were nearest to each site goes from 2.06 to 1.98 Å with Ti on Sn1's site (6 O) and from 1.97 to 2.06 Å with Sn on Ti2's site (6 O).", "The crystal's gap in r²SCAN is 2.38 eV, and the swap leaves no level deep in it, and no free electrons or holes.", "A learned potential (PET-OMat) gave DFT its first guesses, and found no other low minimum by pushing the atoms around this pair, leaving aside any in which it goes back. Also relaxed: Sn2–Ti2 (3.68 Å), at the same energy; Sn4–Ti1 (3.68 Å), 0.03 eV higher; Sn4–Ti2 (3.14 Å), 0.12 eV higher; Sn2–Ti1 (3.12 Å), 0.12 eV higher; Sn3–Ti1 (6.23 Å), 0.13 eV higher; Sn3–Ti2 (3.67 Å), 0.15 eV higher."]}, "run_times": {"this_property": ["The learned potential PET-OMat, relaxations of a supercell with an antisite pair (120 atoms, 7 defect positions): 49 s on 16 vCPUs (AMD EPYC).", "r²SCAN relaxation in a fixed cell, 8 runs (120 atoms, 4 k-points): from 13 s (4 steps) to 31 s (6 steps) on 16 vCPUs, summing to 2.7 min.", "r²SCAN single point, 20 runs (120 atoms): from 16 s (4 k-points, spin-polarised) to 59 s (16 k-points) on 16 vCPUs, summing to 11 min.", "r²SCAN single point, 2 runs (30 atoms): 9 s (16 k-points) and 44 s (64 k-points) on 4 vCPUs (Intel Xeon).", "Together these used 4.0 vCPU-hours.", "Its runs, timed or not, include those on the perfect crystal."]}}